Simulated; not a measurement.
{"formula": "CrSCl", "space_group": "Pmmn", "property": "effective masses", "method": {"name": "r²SCAN+rVV10 without spin–orbit coupling or phonons, as the bare bands' conductivity masses, averaged over each edge's carriers at 300 K", "program": "The DFT code and BoltzTraP2 26.3.1", "known_error": "We have no test on magnets, whose masses depend strongly on the functional."}, "notes": ["The layers lie in the ab plane.", "A carrier's mass is the harmonic mean over directions.", "The distance to the next band is the least at one k-point, among the states within 0.1 eV of the edge.", "A density-of-states mass is that of one band with both spins which would hold as many carriers.", "The moments are held in their order, which a real crystal may have lost at 300 K. Another order, even of nearly the same energy, can halve or double a heavy mass.", "Coordinates of k are in the reciprocal axes of the conventional cell.", "The remaining notes are on the crystal's structure and ground state.", "Without a U, the gap in r²SCAN+rVV10 of a compound with moments on an open d shell can be several times too narrow.", "r²SCAN+rVV10 can choose the wrong magnetic order, or give one to a crystal that really has none."], "caution": "Some of these results are doubtful; see the notes after them.", "structure": {"origin_choice": 2, "cell": {"a": 3.433, "b": 4.764, "c": 7.311}, "sites": [["Cr", "2a", 0.25, 0.25, 0.1393], ["S", "2b", 0.25, 0.75, 0.0858], ["Cl", "2b", 0.25, 0.75, 0.6389]], "relaxed_in": "r²SCAN+rVV10", "starting_structure": "a calculated one, made by putting other elements into a structure from the Materials Project or the Crystallography Open Database and relaxing it with the learned potential PET-OMat"}, "values": {"electron_mass_mₑ": 0.57, "electron_masses_by_direction_mₑ": {"along b": 0.19, "along a": 9.3, "along c": 39}, "electron_mass_within_layers_mₑ": 0.38, "electron_density_of_states_mass_mₑ": 2.7, "effective_density_of_conduction_states_at_300_K_per_cm3": 1.1e+20, "conduction_bottom_at": "Γ", "distance_to_the_next_conduction_band_of_its_spin_eV": 0.0, "distance_to_the_conduction_bottom_of_the_other_spin_eV": 1.02, "hole_mass_mₑ": 0.92, "hole_masses_by_direction_mₑ": {"along b": 0.42, "along a": 2.0, "along c": 2.5}, "hole_mass_within_layers_mₑ": 0.7, "hole_density_of_states_mass_mₑ": 0.78, "effective_density_of_valence_states_at_300_K_per_cm3": 1.7e+19, "valence_top_at": "zone-boundary point k = (0, 0, 0.5)", "distance_to_the_next_valence_band_of_its_spin_eV": 0.28, "distance_to_the_valence_top_of_the_other_spin_eV": 0.37}, "ground_state": {"method": "r²SCAN+rVV10", "program": "dft", "energy_above_hull_meV_per_atom": 0, "magnetic_order": "ferromagnetic", "kind_of_order_is_decided_in_this_method": false}, "notes_on_the_results": {"notes": ["HSE06 puts the valence top at Γ, so the holes' masses may differ from these.", "The gap of these bands, 1.00 eV, is well under HSE06's, 1.88, but HSE06 can overstate the gaps of such compounds, so either may be the nearer.", "The remaining notes are on the crystal's structure and ground state.", "The magnetic order is undecided, since the lowest states are too close to rank with confidence.", "The gap depends on the order: in r²SCAN+rVV10 and on the same k-points, another state, with opposed spins and no net moment, has a gap that is 0.16 eV wider."]}, "run_times": {"this_property": ["r²SCAN+rVV10 single point with band energies, 6 runs (6 atoms, 320 k-points, spin-polarised): from 9 s (bands at 90 k-points) to 11 s (bands at 320 k-points) on 16 vCPUs (AMD EPYC), summing to 59 s.", "r²SCAN+rVV10 single point with band energies (6 atoms, 320 k-points, bands at 1 k-point, spin-polarised): 16 s on 4 vCPUs (Intel Xeon).", "BoltzTraP2, band interpolation and Boltzmann transport (6 atoms, 7 bands, 684 irreducible k-points): 33 s on 4 vCPUs (Intel Xeon).", "Together these used 19 vCPU-minutes."]}}